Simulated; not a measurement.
{"formula": "RbSrI2Cl", "space_group": "P4/mmm", "property": "band gap", "method": {"name": "HSE06, without phonons or spin–orbit coupling, but for the values that name the coupling", "program": "dft"}, "notes": ["The change that spin–orbit coupling makes to the gap is from HSE06 made self-consistent with it."], "structure": {"cell": {"a": 6.407, "c": 5.533}, "sites": [["Rb", "1a", 0, 0, 0], ["Sr", "1d", 0.5, 0.5, 0.5], ["I", "2e", 0, 0.5, 0.5], ["Cl", "1c", 0.5, 0.5, 0]], "relaxed_in": "r²SCAN+rVV10", "starting_structure": "a calculated one from the Alexandria database"}, "values": {"band_gap_eV": 4.58, "gap_type": "indirect", "valence_top_at": "A", "conduction_bottom_at": "Γ", "least_direct_gap_eV": 4.87, "least_direct_gap_at": "Γ", "band_gap_with_spin_orbit_eV": 4.41, "least_direct_gap_with_spin_orbit_eV": 4.53}, "ground_state": {"method": "r²SCAN+rVV10", "program": "dft", "energy_above_hull_meV_per_atom": 114, "band_gap_eV": 4.14, "band_gap_with_spin_orbit_eV": 3.99, "magnetic_order": "none"}, "notes_on_the_results": {"on_the_method": {"known_error": "In our tests on ten ionic halides to which it gave 4 to 6 eV, HSE06 was 1.1 to 2.6 eV narrower than the measured band gap."}}, "run_times": {"this_property": ["HSE06 single point with band energies, 2 runs (5 atoms): 9 s (3×3×3 k-mesh, bands at 1 k-point) and 10 s (36 k-points, bands at 4 k-points) on 16 vCPUs (Intel Xeon).", "HSE06+SOC single point with band energies (5 atoms, 3×3×3 k-mesh, bands at 1 k-point): 40 s on 16 vCPUs (Intel Xeon).", "Together these used 16 vCPU-minutes."]}}